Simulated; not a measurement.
{"formula": "V2O5", "space_group": "C2/m", "property": "surface energy and band edges", "of": {"face": "(3 1 1)", "termination": "half a plane of O, with V at 0.81 Å, half a plane of O at 1.94 Å and O at 2.04 Å beneath it as cut"}, "method": {"name": "r²SCAN+rVV10 on a slab, with HSE06 for the band edges that are marked so", "program": "dft", "known_error": "In our tests on ten faces, ionisation energies were on average 0.4 eV off in HSE06 and 0.8 in r²SCAN, and up to 1.1 and 1.7 too low (MgO), and seven faces' affinities 0.3 and 0.4 eV off on average, and up to 0.9 and 1.2; the surface energy is untested."}, "notes": ["The cut isn't flat, but goes round some atoms.", "The cut breaks 10.2 V–O (1.87 to 2.02 Å) bonds per nm², for the two new faces together.", "The slab is bare and stoichiometric. A learned potential (PET-OMat) chose its cut and starting positions, from which r²SCAN+rVV10 relaxed it, with its middle held. A reconstruction may have been missed.", "The remaining notes are on the crystal's structure and ground state.", "The gap in r²SCAN+rVV10 is typically 20 to 30% too narrow, by our tests."], "caution": "Some of these results are doubtful; see the notes after them.", "structure": {"cell": {"a": 11.509, "b": 3.539, "c": 4.241, "beta": 90.38}, "sites": [["V", "4i", 0.1483, 0, 0.1091], ["O", "2a", 0, 0, 0], ["O", "4i", 0.1467, 0, 0.4811], ["O", "4i", 0.3186, 0, 0.9988]], "relaxed_in": "r²SCAN+rVV10", "starting_structure": "a calculated one from the Alexandria database", "slab": {"atoms": 56, "thickness_A": 17.7, "surface_cell": {"a": 5.52, "b": 7.39, "gamma": 73.1}}}, "values": {"surface_energy_J_per_m2": 0.52, "ionisation_energy_eV": 8.53, "electron_affinity_eV": 6.62, "ionisation_energy_hse06_eV": 9.32, "electron_affinity_hse06_eV": 6.18, "gap_at_face_eV": 1.91, "tensile_surface_stress_averaged_over_directions_N_per_m": 0.2, "outer_atoms_move_out_from_slab_middle_A": {"O": 0.12}}, "measured": ["Measured on V2O5 (Pmmn): electron affinity 6.46 eV."], "ground_state": {"method": "r²SCAN+rVV10", "program": "dft", "energy_above_hull_meV_per_atom": 15, "magnetic_order": "none"}, "notes_on_the_results": {"notes": ["Relaxing moves O atoms by up to 2.1 Å, so the values are of a face that has rearranged, and may no longer end as it was cut.", "The remaining notes are on the crystal's structure and ground state.", "The crystal's relaxation moved far from the starting structure.", "The crystal's relaxation began in space group P-1 with 14 atoms in the primitive cell, and ended within 0.03 Å of the higher symmetry of space group C2/m.", "The crystal lies 15 meV per atom above another structure of this formula, one from our own calculations in space group P4/n."]}, "run_times": {"this_property": ["The learned potential PET-OMat, first guess at the structure, which DFT may not use (7 atoms): 10 s on 4 vCPUs (AMD EPYC).", "The learned potential PET-OMat, screening and relaxations of candidate slabs, 2 runs (at most 128 atoms): 2.5 min (1 face) and 4.5 min (14 faces) on 16 vCPUs.", "r²SCAN+rVV10 relaxation in a fixed cell, 4 runs (cell with vacuum): from 14 s (42 atoms, 15 k-points, 3 steps) to 25 s (56 atoms, 9 k-points, 7 steps) on 16 vCPUs, summing to 79 s.", "r²SCAN+rVV10 single point, 5 runs (cell with vacuum): from 6 s (35 atoms, 6 k-points) to 15 s (56 atoms, 12 k-points) on 16 vCPUs, summing to 61 s.", "r²SCAN+rVV10 single point, 3 runs: from 7 s (7 atoms, 6×6×6 k-mesh) to 14 s (28 atoms, 8 k-points, cell with vacuum) on 4 vCPUs (AMD EPYC), summing to 28 s.", "r²SCAN+rVV10 single point with band energies, 2 runs (cell with vacuum): 29 s (42 atoms, 36 k-points, bands at 31 k-points) and 40 s (56 atoms, 12 k-points, bands at 29 k-points) on 16 vCPUs (AMD EPYC).", "r²SCAN+rVV10 single point with band energies, 2 runs (7 atoms, bands at 1 k-point): 5 s (120 k-points) and 5 s (72 k-points) on 4 vCPUs (AMD EPYC).", "HSE06 single point with band energies (7 atoms, 120 k-points, bands at 3 k-points): 8 s on 16 vCPUs (AMD EPYC).", "HSE06 single point, 2 runs (cell with vacuum): 21 s (28 atoms, 8 k-points) and 24 s (35 atoms, 6 k-points) on 16 vCPUs (AMD EPYC).", "Together these used 3.1 vCPU-hours.", "These runs were for 2 cuts of its faces together."]}}